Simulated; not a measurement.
{"material": "Zn0.67Mg0.33O with Ga on 8.33% of the cation sites and compensating vacancies on 4.17% of the cation sites, stress-free", "wanted": "its permittivity, stiffness and piezoelectric constants", "series": ["Zn0.67Mg0.33O with 4 X on cation sites and 2 cation vacancies, in a cell of 48 formula units, stress-free: the element X changes", "Zn0.67Mg0.33O with 2n Ga on cation sites and n cation vacancies, in a cell of 48 formula units, stress-free: the number n changes"], "method": "Plane-wave PAW DFT in our DFT code, at 0 K, in a neutral periodic cell of 48 formula units, Zn26Mg16Ga4O48, with a smooth cutoff centred at 570 eV (510 in HSE06). Structures were searched with the learned potential PET-MAD, and relaxed on the forces of r²SCAN+rVV10. The cations are in one fixed quasi-random arrangement. Vacancies and guest anions are on the lowest sites that a search of the stress-free phase found. The cell's a and c are relaxed, and it keeps its hexagonal shape. Values in r²SCAN, PBEsol, LDA and HSE06 are each relaxed again in that functional, on its own lattice. Gaps are between the last filled and the first empty level on four k-points that include Γ, after a search for lower electronic states. Optical permittivities and Born charges are by perturbation theory, on k-points that our DFT code refines. The ions' harmonic response, the stiffness and the Berry phases are by finite differences on a shifted 2×2×2 k-mesh, and in HSE06 on those four points.", "definitions": "Permittivities are relative and at fixed strain, stiffnesses are at fixed field, and piezoelectric constants are the proper ones. All are those of one domain, with no part from moving walls, hopping defects or a change of phase. Axis 3 is c, from a cation to the anion that it bonds along c, and the tensors are averaged about it. d33f = e33/C33 and e31f = e31 − e33·C13/C33 are a clamped film's, kt² = e33²/(e33² + ε₀·ε33·C33), and the sound speed is the longitudinal one at open circuit. The effective polar frequency is that at which one vibration with all the Born charges' strength would give the ions' part of the permittivity. The shifts are means along axis 3, for a field or a strain along it, and linearity is tested only there. Coordinations are Hoppe's effective ones.", "known_errors": ["Mean errors of r²SCAN+rVV10 against measurements at room temperature, with marks that were set beforehand: undoped wurtzites' stiffness, 5% on 15 values (mark 10%); undoped wurtzites' piezoelectric constants, 17% on 6 values (mark 20%); undoped wurtzites' static permittivity, 8% on 5 values (mark 15%); d33 in wurtzite alloys other than AlScN, 57% on 4 values (mark 30%), which misses; their gain in d33, 37% on 6 changes with doping (mark 50%); wurtzites' optical permittivity, 12% on 11 values (mark 10%) and 37% on 5 changes with doping (mark 50%), which misses.", "For ZnO and its alloys alone, the sizes were off by these amounts: static permittivity +12 to +18% (2 values); constants e +9 to +43% (3 values); constants d +71 to +122% (2 values); stiffness −19 to +14% (5 values); optical permittivity +13 to +20% (7 values).", "Most alloys' measured values are films' or resonators', and laboratories differ by up to about half, so that error may not all be the method's. Strained films, GaN's piezoelectric constants and hosts other than AlN, GaN and ZnO weren't checked against measurements.", "Against denser k-meshes, in three alloys, the semilocal permittivities, stiffnesses and e33 moved by 0.2% at most, and the shears' e by under 2%.", "In 8 polar cells VASP, along our DFT code's patterns of shifts, differed on average by 12.6% in the ions' part of ε33, 1.2% in e33 and 0.3% in C33.", "In 12 nitride alloys, the standard deviation between two or three quasi-random arrangements was 0 to 8% in e33, 1 to 12% in d33f and 0 to 5% in ε33."], "phases": {"wurtzite": {"static_permittivity_33": {"r²SCAN+rVV10": 9.17, "r²SCAN": 9.08, "PBEsol": 9.88, "LDA": 9.48, "HSE06": 8.69}, "static_permittivity_11": {"r²SCAN+rVV10": 7.4, "r²SCAN": 7.47, "PBEsol": 8.12, "LDA": 7.72, "HSE06": 7.18}, "optical_permittivity_33": {"r²SCAN+rVV10": 3.64, "r²SCAN": 3.61, "PBEsol": 4.08, "LDA": 3.99, "HSE06": 3.32}, "optical_permittivity_11": {"r²SCAN+rVV10": 3.58, "r²SCAN": 3.55, "PBEsol": 4.0, "LDA": 3.91, "HSE06": 3.27}, "e33_C_per_m2": {"r²SCAN+rVV10": 1.85, "r²SCAN": 1.69, "PBEsol": 1.71, "LDA": 1.86, "HSE06": 1.55}, "e31_C_per_m2": {"r²SCAN+rVV10": -0.61, "r²SCAN": -0.59, "PBEsol": -0.59, "LDA": -0.62, "HSE06": -0.54}, "e15_C_per_m2": {"r²SCAN+rVV10": -0.44, "r²SCAN": -0.42, "PBEsol": -0.42, "LDA": -0.45, "HSE06": -0.39}, "d33_pm_per_V": {"r²SCAN+rVV10": 28.6, "r²SCAN": 23.1, "PBEsol": 25.1, "LDA": 27.7, "HSE06": 18.6}, "d31_pm_per_V": {"r²SCAN+rVV10": -11.3, "r²SCAN": -9.3, "PBEsol": -10.1, "LDA": -11.1, "HSE06": -7.5}, "d15_pm_per_V": {"r²SCAN+rVV10": -10.8, "r²SCAN": -10.1, "PBEsol": -11.1, "LDA": -11.3, "HSE06": -8.8}, "d33f_pm_per_V": {"r²SCAN+rVV10": 12.8, "r²SCAN": 11.2, "PBEsol": 11.93, "LDA": 12.36, "HSE06": 9.86}, "e31f_C_per_m2": {"r²SCAN+rVV10": -1.91, "r²SCAN": -1.67, "PBEsol": -1.71, "LDA": -1.91, "HSE06": -1.45}, "thickness_coupling_kt2_percent": {"r²SCAN+rVV10": 22.5, "r²SCAN": 19.1, "PBEsol": 18.9, "LDA": 21.5, "HSE06": 16.6}, "C33_GPa": {"r²SCAN+rVV10": 144, "r²SCAN": 151, "PBEsol": 144, "LDA": 150, "HSE06": 157}, "C11_GPa": {"r²SCAN+rVV10": 196, "r²SCAN": 195, "PBEsol": 184, "LDA": 199, "HSE06": 197}, "C12_GPa": {"r²SCAN+rVV10": 115, "r²SCAN": 110, "PBEsol": 106, "LDA": 117, "HSE06": 106}, "C13_GPa": {"r²SCAN+rVV10": 101, "r²SCAN": 97, "PBEsol": 94, "LDA": 104, "HSE06": 92}, "C44_GPa": {"r²SCAN+rVV10": 41, "r²SCAN": 42, "PBEsol": 38, "LDA": 40, "HSE06": 45}, "sound_speed_along_c_km_per_s": {"r²SCAN+rVV10": 6.31, "r²SCAN": 6.35, "PBEsol": 6.18, "LDA": 6.31, "HSE06": 6.4}, "gap_eV": {"r²SCAN+rVV10": 1.56, "r²SCAN": 1.55, "PBEsol": 0.98, "LDA": 1.11, "HSE06": 2.65}, "lattice_constants_A": {"r²SCAN+rVV10": [3.244, 5.089], "r²SCAN": [3.251, 5.115], "PBEsol": [3.25, 5.118], "LDA": [3.212, 5.051], "HSE06": [3.257, 5.132]}, "what_explains_them_in_r²SCAN+rVV10": {"c_over_a": 1.569, "mean_u": 0.3952, "least_and_most_buckling_of_a_column_A": [-0.1, 0.65], "volume_per_cation_site_A3": 23.19, "density_g_per_cm3": 4.677, "by_element": {"Zn": {"coordination": 4.0, "bond_A": 1.967, "bader_charge_e": 1.28, "born_charge_11_33_e": [2.0, 2.05], "shift_against_O_pm_per_MV_per_cm": 0.37, "shift_against_O_pm_per_percent_of_strain": 1.46}, "Mg": {"coordination": 4.0, "bond_A": 1.961, "bader_charge_e": 1.74, "born_charge_11_33_e": [1.9, 1.99], "shift_against_O_pm_per_MV_per_cm": 0.35, "shift_against_O_pm_per_percent_of_strain": 1.87}, "Ga": {"coordination": 3.9, "bond_A": 1.864, "bader_charge_e": 1.92, "born_charge_11_33_e": [2.76, 2.8], "shift_against_O_pm_per_MV_per_cm": 0.35, "shift_against_O_pm_per_percent_of_strain": 1.62}, "O": {"coordination": 3.8, "bond_A": 1.953, "bader_charge_e": -1.43, "born_charge_11_33_e": [-1.95, -2.01]}}, "largest_shear_stress_that_the_held_shape_leaves_GPa": 0.2, "vacancies'_and_guest_anions'_sites": [{"what": "cation vacancy", "bonded_sites": ["O", "O", "O", "O"], "nearest_dopant_A": 3.2, "nearest_vacancy_A": 3.2}, {"what": "cation vacancy", "bonded_sites": ["O", "O", "O", "O"], "nearest_dopant_A": 3.2, "nearest_vacancy_A": 3.2}], "effective_polar_frequency_11_33_per_cm": [430, 369], "ions'_part_of_the_permittivity_33": {"linear": 5.53, "between fields of ±1 MV/cm": 5.54}, "with_the_ions_clamped": {"e33_C_per_m2": -0.39, "C33_GPa": 288}, "ions'_part_of_e33_C_per_m2": {"linear": 2.24, "between strains of ±0.5%": 2.24}}}}, "changes": {"from": "ZnO with Mg on 33.3% of the cation sites, stress-free", "the wurtzite phase's static permittivity along c": {"r²SCAN+rVV10": 0.95, "r²SCAN": 0.76, "PBEsol": 0.86, "LDA": 0.99, "HSE06": 0.63, "methods_agree_on_the_sign": "yes"}, "the wurtzite phase's e33, in C/m²": {"r²SCAN+rVV10": 0.4, "r²SCAN": 0.3, "PBEsol": 0.33, "LDA": 0.41, "HSE06": 0.24, "methods_agree_on_the_sign": "yes"}, "the wurtzite phase's d33 with its plane clamped, in pm/V": {"r²SCAN+rVV10": 5.45, "r²SCAN": 4.16, "PBEsol": 4.67, "LDA": 5.34, "HSE06": 3.21, "methods_agree_on_the_sign": "yes"}, "the wurtzite phase's thickness coupling kt², in %": {"r²SCAN+rVV10": 9.7, "r²SCAN": 7.4, "PBEsol": 7.7, "LDA": 9.6, "HSE06": 5.7, "methods_agree_on_the_sign": "yes"}, "the wurtzite phase's C33, in GPa": {"r²SCAN+rVV10": -53, "r²SCAN": -46, "PBEsol": -46, "LDA": -56, "HSE06": -41, "methods_agree_on_the_sign": "yes"}}, "r²SCAN+rVV10_structure_of_the_wurtzite_phase": {"cell_A": [[9.732, 0.0, 0.0], [0.0, 11.238, 0.0], [0.0, 0.0, 10.179]], "fractional_positions": {"Zn": "0.9990 0.0011 0.9995; 0.1689 0.2484 0.0021; 0.0013 0.1650 0.2502; 0.0032 0.9941 0.5036; 0.1649 0.2547 0.4968; 0.9941 0.1738 0.7520; 0.1659 0.9176 0.2554; 0.9997 0.6644 0.7523; 0.1660 0.9165 0.7542; 0.3331 0.1701 0.2573; 0.5004 0.4171 0.2690; 0.5011 0.2510 0.5027; 0.3368 0.5001 0.0060; 0.4987 0.7510 0.0010; 0.5004 0.9165 0.2553; 0.5022 0.7440 0.5024; 0.5010 0.9160 0.7519; 0.8308 0.2523 0.0104; 0.6629 0.1649 0.2502; 0.6642 0.9930 0.5050; 0.8327 0.2326 0.4850; 0.6722 0.1743 0.7522; 0.8325 0.9153 0.2558; 0.8306 0.7447 0.5024; 0.6703 0.6634 0.7434; 0.8356 0.9197 0.7512", "Mg": "0.1628 0.4190 0.2632; 0.9974 0.4984 0.9962; 0.1647 0.7506 0.0008; 0.1642 0.7471 0.5042; 0.3333 0.0022 0.0028; 0.5004 0.2539 0.9992; 0.3330 0.9979 0.5035; 0.3341 0.1666 0.7498; 0.5115 0.4199 0.7356; 0.3339 0.6667 0.2545; 0.3325 0.4989 0.5013; 0.3328 0.6668 0.7544; 0.6681 0.0009 0.9986; 0.8302 0.4223 0.2736; 0.8346 0.7490 0.9965; 0.6640 0.6673 0.2552", "Ga": "0.1640 0.4175 0.7461; 0.9982 0.6667 0.2558; 0.8376 0.4291 0.6394; 0.6675 0.4978 0.0020", "O": "0.9991 0.9976 0.1937; 0.1653 0.2542 0.1940; 0.0070 0.1582 0.4441; 0.1738 0.4146 0.4492; 0.0021 0.0058 0.6987; 0.1672 0.2580 0.7004; 0.9975 0.1700 0.9463; 0.1689 0.4175 0.9342; 0.9982 0.5090 0.1966; 0.1592 0.7446 0.1957; 0.9992 0.6823 0.4322; 0.1701 0.9129 0.4474; 0.9986 0.4925 0.7157; 0.1664 0.7485 0.6976; 0.0010 0.6657 0.9473; 0.1677 0.9170 0.9483; 0.3322 0.0011 0.1961; 0.4987 0.2528 0.1919; 0.3322 0.1629 0.4507; 0.4950 0.4136 0.4558; 0.3327 0.9998 0.6969; 0.5002 0.2506 0.7009; 0.3354 0.1681 0.9428; 0.5081 0.4231 0.9397; 0.3310 0.4999 0.1971; 0.4979 0.7499 0.1939; 0.3304 0.6661 0.4472; 0.4966 0.9143 0.4482; 0.3261 0.4970 0.7005; 0.5007 0.7469 0.7007; 0.3310 0.6666 0.9466; 0.5000 0.9176 0.9464; 0.6675 0.9972 0.1916; 0.8329 0.2538 0.2073; 0.6601 0.1575 0.4435; 0.8386 0.4035 0.4623; 0.6678 0.0038 0.7002; 0.8349 0.2605 0.6863; 0.6671 0.1682 0.9472; 0.8260 0.4192 0.9696; 0.6637 0.5013 0.1889; 0.8398 0.7440 0.1913; 0.6669 0.6778 0.4404; 0.8341 0.9176 0.4478; 0.6867 0.4969 0.7144; 0.8366 0.7518 0.6992; 0.6668 0.6586 0.9505; 0.8328 0.9151 0.9456"}}, "run_times": ["one phase's search with PET-MAD, and its r²SCAN+rVV10 relaxations in our DFT code, 2 runs (94 atoms): 767 to 979 s each on 8 vCPUs (Intel Xeon).", "r²SCAN+rVV10 relaxations and responses to fields and strains, for 1 phase, in our DFT code (94 atoms): 6,341 s on 16 vCPUs (Intel Xeon).", "the phases relaxed again in r²SCAN, in our DFT code, with steps from PET-MAD (94 atoms): 74 s on 8 vCPUs (Intel Xeon).", "r²SCAN relaxations and responses to fields and strains, for 1 phase, in our DFT code (94 atoms): 2,207 s on 16 vCPUs (AMD EPYC).", "the phases relaxed again in PBEsol, in our DFT code, with steps from PET-MAD (94 atoms): 45 s on 8 vCPUs (Intel Xeon).", "PBEsol relaxations and responses to fields and strains, for 1 phase, in our DFT code (94 atoms): 2,387 s on 16 vCPUs (AMD EPYC).", "the phases relaxed again in LDA, in our DFT code, with steps from PET-MAD (94 atoms): 39 s on 8 vCPUs (AMD EPYC).", "LDA relaxations and responses to fields and strains, for 1 phase, in our DFT code (94 atoms): 6,947 s on 16 vCPUs (Intel Xeon).", "HSE06 relaxations and responses to fields and strains, for 1 phase, in our DFT code (94 atoms): 228 s on one H100."]}